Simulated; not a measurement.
{"formula": "Ca2Ni2Rh3B4", "space_group": "Fmmm", "property": "plasma frequency and Fermi velocity", "method": {"name": "r²SCAN", "program": "The DFT code and BoltzTraP2 26.3.1", "known_error": "In our tests on 28 metals, its plasma frequencies missed the measured ones by 13% in the median and were mostly too high, most of all in the magnets Fe and FeSn, at 1.7 and 2.6 times the measured."}, "notes": ["BoltzTraP2 interpolated the bands from 280 irreducible k-points. The sums over the Fermi surface are at 300 K, without spin–orbit coupling. The plasma frequency is Drude's, unscreened. All electrons are taken to have one mean free path λ, which isn't calculated. Correlations that make electrons heavier are left out."], "structure": {"cell": {"a": 5.325, "b": 9.977, "c": 10.788}, "sites": [["Ca", "8i", 0, 0, 0.3517], ["Ni", "8e", 0.25, 0.25, 0], ["Rh", "4a", 0, 0, 0], ["Rh", "8f", 0.25, 0.25, 0.25], ["B", "16m", 0, 0.1621, 0.126]], "relaxed_in": "r²SCAN", "starting_structure": "a calculated one, made by putting other elements into a structure from the Materials Project or the Crystallography Open Database and relaxing it with the learned potential PET-OMat"}, "values": {"plasma_frequency_eV": 2.64, "rms_fermi_velocity_1e5_m_per_s": 3.23, "resistivity_times_mean_free_path_1e-16_ohm_m2": 24.3, "lowest_plasma_frequency_eV": 2.07, "highest_plasma_frequency_eV": 2.96, "resistivity_times_mean_free_path_along_best_axis_1e-16_ohm_m2": 19.8, "resistivity_times_mean_free_path_along_worst_axis_1e-16_ohm_m2": 42.4}, "ground_state": {"method": "r²SCAN", "program": "dft", "energy_above_hull_meV_per_atom": 28, "magnetic_order": "none"}, "notes_on_the_results": {"notes": ["The plasma frequency is 2.96 eV along a, 2.82 along b and 2.07 along c, with a root mean square of 2.64. On their own k-mesh, these sums have 0.34 states per eV and atom at the Fermi level.", "The resistivity times λ is 19.8 × 10⁻¹⁶ Ω m² along b, 20.2 along a and 42.4 along c, with a harmonic mean of 24.3."]}, "run_times": {"this_property": ["r²SCAN single point with band energies, 3 runs (11 atoms, 320 k-points): from 7 s (bands at 99 k-points) to 17 s (bands at 320 k-points) on 16 vCPUs (AMD EPYC), summing to 35 s.", "BoltzTraP2, band interpolation and Boltzmann transport, 2 runs (11 atoms, 5 bands): 4 s (99 irreducible k-points) and 4 s (280 irreducible k-points) on 4 vCPUs (AMD EPYC).", "Together these used 9.9 vCPU-minutes."]}}